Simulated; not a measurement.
{"formula": "SrCa14Y", "space_group": "Amm2", "property": "magnetic ground state among collinear orders", "method": {"name": "r²SCAN", "program": "dft", "known_error": "On metals with no moment on V to Ni or in an f shell in our tests, it told rightly whether a magnet has a net moment or is an antiferromagnet in 4 of 7, gave moments to 7 of 18 that have no magnetic order, and made weak magnets' moments several times too large. Its competing phases and elements may have used any of our builds. Put on one zero, their energies agreed within 0.13 meV per atom in nine of ten, but about one magnetic run in fifty ended in another state."}, "notes": ["The moments are spins alone, and a site's is that within a sphere whose radius is about 0.4 of its atom's shortest bond.", "A label such as Ca1 counts that element's sites, in the structure's order.", "r²SCAN can give a metal moments that are too large, or that the real one lacks, and can choose the wrong order."], "caution": "Some of these results are doubtful; see the notes after them.", "values": {"magnetic_order": "antiferromagnetic", "kind_of_order_is_decided_in_this_method": true, "net_moment_μB_per_formula_unit": 0.0, "site_moments_μB": {"Sr": [0.09, -0.09], "Ca1": [0.07, -0.07, 0.0], "Ca2": [0.08, -0.08, 0.0], "Ca3": [0.06, -0.06, 0.03, -0.03], "Ca4": [0.04, -0.04], "Ca5": [0.1, -0.1], "Ca6": [0.08, -0.08, 0.0], "Ca7": [0.07, -0.07, 0.03, -0.03], "Y": [0.44, -0.44]}, "list_of_orders": [{"order": "parallel spins (0.2 μB on Y)", "energy_meV_per_magnetic_atom": 0}, {"order": "the ground state's order (spins opposed in none of the Y–Y pairs at 7.88 Å and half at 12.84 Å)", "energy_meV_per_magnetic_atom": 72}, {"order": "spins opposed in half of the Y–Y pairs at 7.88 Å and none at 12.84 Å", "energy_meV_per_magnetic_atom": 148}, {"order": "spins opposed in none of the Y–Y pairs at 7.88 Å and all at 12.84 Å (0.6 μB on Y)", "energy_meV_per_magnetic_atom": 148}, {"order": "spins opposed in all of the Y–Y pairs at 7.88 Å and all at 12.84 Å", "energy_meV_per_magnetic_atom": 239}]}, "structure": {"cell": {"a": 12.897, "b": 7.872, "c": 13.6}, "sites": [["Sr", "2a", 0, 0, 0], ["Ca", "2b", 0.5, 0, 0.1671], ["Ca", "2b", 0.5, 0, 0.6663], ["Ca", "4c", 0.2447, 0, 0.336], ["Ca", "4c", 0.2521, 0, 0.8329], ["Ca", "4d", 0, 0.2483, 0.7506], ["Ca", "4e", 0.5, 0.2487, 0.4166], ["Ca", "8f", 0.2488, 0.2453, 0.5831], ["Y", "2a", 0, 0, 0.5016]], "relaxed_in": "r²SCAN", "starting_structure": "a calculated one from the Alexandria database"}, "ground_state": {"method": "r²SCAN", "program": "dft", "energy_above_hull_meV_per_atom": 30}, "notes_on_the_results": {"notes": ["By their coarse meshes of k-points, the list's energies can be several meV off.", "Spins are parallel out to 7.87 Å, and opposed in half of the Y–Y pairs at 12.90 Å and in none at 13.60 Å. The spins form (100) layers 12.9 Å apart, two up and two down.", "This is the lowest state found from eight collinear starts. The list's distances and energies, per Y, are from rougher runs with fewer k-points, on the structure relaxed from parallel spins. With the two compared states relaxed and with the full k-points, this state lies 30 meV per Y below parallel spins. The list leaves out further states, from +244 up.", "In its magnetic order, a distortion shifts atoms by up to 0.07 Å, which is averaged out in the structure that is given."]}}